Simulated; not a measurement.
{"formula": "CdSiAs2", "space_group": "I-42d", "property": "the electronic and static permittivities, Born charges and optical vibrations at Γ", "method": {"name": "the dielectric response, starting from the crystal as relaxed in RPBE", "program": "our DFT code", "run_in": "RPBE", "as_run": ["Our DFT code calculated the response to a field and the vibrations at Γ by perturbation theory in RPBE, for the relaxed crystal. The k-mesh may be coarse for the vibrations. It wasn't refined further, since a small error in their forces would change the static permittivity by under 4%."], "by_quantity": ["birefringence: RPBE, of the electrons alone, at long wavelengths; in size", "refractive index: RPBE, of the electrons alone, at long wavelengths"], "in_general": "Perturbation theory gives the electronic permittivity and, except in most magnets, the Born charges. Where it can't take the ground state's functional, another stands in. Harmonic vibrations give the ions' part. Against measurements, r²SCAN's electronic permittivity was typically 5% off (HSE06's 2%), at worst 31% high or 66% low, and the top frequency 3%. Across 120 crystals, r²SCAN's static permittivity was typically 4% off below 20, and 21% above. Our DFT code gives the electrons' response and force constants. A repeat uses VASP. Our own scripts take slopes where runs give only forces or Berry phases, impose symmetry and sum rules, find the modes, and apply Gonze and Lee's formulas.", "caveats": ["In our tests r²SCAN's ε∞ was 7% above measurement in GaAs, but 29% in Cu₂O, whose band edge has d states."]}, "notes": ["Our DFT code calculated the response to a field and the vibrations at Γ by perturbation theory in RPBE, for the relaxed crystal. The k-mesh may be coarse for the vibrations. It wasn't refined further, since a small error in their forces would change the static permittivity by under 4%."], "caution": "Some of these results are doubtful; see the notes after them.", "structure": {"cell": {"a": 6.04, "c": 11.172}, "sites": [["Cd", "4a", 0, 0, 0], ["Si", "4b", 0, 0, 0.5], ["As", "8d", 0.2911, 0.25, 0.125]], "relaxed_in": "RPBE", "starting_structure": "a calculated one from the Materials Project"}, "values": {"electronic_permittivity": 14.32, "static_permittivity": 17.5, "refractive_index": 3.784, "birefringence": 0.08, "lowest_optical_vibration_at_Γ_in_cm⁻¹": 47, "highest_vibration_at_Γ_without_the_longitudinal_shift_in_cm⁻¹": 358, "highest_vibration_at_Γ_with_the_longitudinal_shift_in_cm⁻¹": 369}, "notes_on_the_results": {"notes": ["Electronic permittivity ε∞, with the ions held: 14.12 in the plane of a and b and 14.73 along c, with a mean of 14.32. Well below the gap and above the vibrations, the mean gives a refractive index of 3.784, and the birefringence is 0.080, with the higher index for a field along c. In RPBE, whose gaps are usually too narrow, the least direct gap is only 0.32 eV, so the index and the figures that follow from it may be too large. In our tests r²SCAN's ε∞ was 7% above measurement in GaAs, but 29% in Cu₂O, whose band edge has d states.", "Born charges in e, as means over directions: Cd +2.37 (principal values +1.97, +2.58 and +2.58), Si +1.90, As −2.14 (principal values −2.29, −2.25 and −1.88).", "Static permittivity, with the ions free and the cell held: 17.6 in the plane of a and b and 17.3 along c, with a mean of 17.5. Of the 3.15 that the ions add to the mean, 0.76 comes from the vibration at 105 cm⁻¹ (kinetic energy 49% As, 35% Cd and 16% Si), 0.55 from that at 358 cm⁻¹ (81% Si and 19% As) and 0.54 from that at 163 cm⁻¹ (61% As and 29% Cd). The lowest vibration that adds 0.1 or more is at 47 cm⁻¹ (66% Cd and 32% As), and adds 0.17. The polar vibrations' mean frequency, weighted by what each adds and taken over inverse squares, is 114 cm⁻¹.", "Optical vibrations at Γ, without the longitudinal shift, in cm⁻¹: 47* (×2), 71, 74*, 105* (×2), 163* (×2), 169, 176* (×2), 179, 186*, 198, 201, 337* (×2), 337*, 351, 358* (×2). Those marked * are infrared-active. The lowest one's kinetic energy is 66% Cd and 32% As, and the highest one's 81% Si and 19% As. With the field that a long polar wave brings, the highest frequency in any direction is 369 cm⁻¹."], "on_the_method": {"caveats": ["In RPBE, whose gaps are usually too narrow, the least direct gap is only 0.32 eV, so the index and the figures that follow from it may be too large."]}}, "run_times": {"this_calculation": ["Our DFT code, RPBE DFPT Γ-point phonons, permittivity and Born charges with their ground state (8 atoms, 200 k-points, further k-points of its own for the field's response): 53 s on 16 vCPUs (AMD EPYC)."]}}